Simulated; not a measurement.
{"formula": "C17H8Br2O3", "space_group": "C2/c", "property": "Bader charges", "method": {"name": "r²SCAN+rVV10, with Bader's analysis of the density", "program": "our DFT code", "known_error": "In our tests on over 100 crystals, our DFT code's and VASP's mean charges of an element differed by 0.01 e in the median, and by about 0.3 e at most, in perchlorates, where our DFT code's match a calculation with all the electrons."}, "notes": ["Sites are numbered by element in the order of the structure's list, and are given only where an element's atoms differ by 0.05 e or more.", "A Bader charge is not an oxidation state: in a salt it's usually smaller, and in an alloy it also counts how the atoms share the space.", "Our own script averages the atoms' charges, and gives any maximum of the density on a bond between two like atoms of a non-metal or metalloid to those atoms.", "The remaining notes are on the crystal's structure and ground state.", "In a crystal of molecules, the gap in r²SCAN+rVV10 was typically 35 to 45% narrower than by G₀W₀ in our tests."], "structure": {"cell": {"a": 29.562, "b": 6.203, "c": 7.726, "beta": 106.18}, "sites": [["C", "4e", 0, 0.0037, 0.25], ["C", "8f", 0.0368, 0.1158, 0.6989], ["C", "8f", 0.0534, 0.3228, 0.7234], ["C", "8f", 0.0947, 0.3265, 0.6621], ["C", "8f", 0.0995, 0.1166, 0.6014], ["C", "8f", 0.1295, 0.4798, 0.6626], ["C", "8f", 0.1363, 0.0512, 0.5361], ["C", "8f", 0.1673, 0.4115, 0.6044], ["C", "8f", 0.171, 0.2027, 0.5399], ["H", "8f", 0.0391, 0.4554, 0.7818], ["H", "8f", 0.1274, 0.3583, 0.2118], ["H", "8f", 0.1387, 0.1109, 0.9879], ["H", "8f", 0.2013, 0.1594, 0.4941], ["O", "4e", 0, 0.202, 0.25], ["O", "8f", 0.0645, 0.0117, 0.1237], ["Br", "8f", 0.2179, 0.3945, 0.1161]], "relaxed_in": "r²SCAN+rVV10", "starting_structure": "a measured one from the Crystallography Open Database"}, "values": {"mean_charges_e": {"C": 0.16, "H": 0.11, "O": -1.15, "Br": -0.09}, "charges_of_unlike_sites_e": {"C1": 1.08, "C2": 0.42, "C3": 0.01, "C4": 0.01, "C5": 0.47, "C6": 0.03, "C7": 0.02, "C8": -0.11, "C9": 0.01, "H1": 0.15, "H2": 0.1, "H3": 0.09, "H4": 0.09}, "mean_basin_volumes_Å3": {"C": 10.2, "H": 6.1, "O": 15.3, "Br": 34.6}}, "ground_state": {"method": "r²SCAN+rVV10", "program": "our DFT code", "energy_above_hull_meV_per_atom": 304, "magnetic_order": "none"}, "run_times": {"this_property": ["Our DFT code, r²SCAN+rVV10 single point with Bader charges (60 atoms, 64 k-points): 26 s on 16 vCPUs (AMD EPYC)."]}}